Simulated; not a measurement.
{"formula": "SrAl2Si2O8", "space_group": "P2_1/c", "property": "orbital make-up of the electronic states", "method": {"name": "r²SCAN, with Löwdin's projections of the states", "program": "our DFT code", "known_error": "In our tests on 61 crystals, our DFT code and VASP agreed within 0.05 eV on a centre and 1 point on a share nine times in ten, but another choice of orbitals often changes a share by 10 to 60% of itself, and typically moves a centre by 0.1 eV, or by 0.3 for an early metal's d and 0.7 for a metal's p."}, "notes": ["Our DFT code projects the states on free atoms' orbitals, made orthogonal by Löwdin's method, and our own script averages over energy, so counts and shares are approximate.", "A shell's centre is the mean energy of the middle 80% of its filled states, over all its element's atoms, and its marks are the means around their 10% and 90% points. Its count includes its share of the bonds, so a formally empty shell has one too.", "What a shell has below the lowest energy that is counted, as in the 2s bands of N, O and F, is left out, so its count can be short.", "Energies are from the valence-band top, and states are counted down to −12 eV. A shell may have gaps between its marks, so its centre is a mean and needn't be a level. Weight in a distant band can pull a mark far out, and the centre too.", "The shares of the highest filled and the lowest empty state are means over any states that are degenerate with them. Those within 0.3 eV can differ, since a flatter band nearby can outweigh that state.", "The empty d shell of Sr is projected on for the shares, and not for the counts.", "The d shell of Sr is wide enough to take in part of the neighbours' states, so its weight in the filled states can be too high.", "The remaining notes are on the crystal's structure and ground state.", "The gap in r²SCAN is typically 20 to 30% too narrow, by our tests."], "caution": "Some of these results are doubtful; see the notes after them.", "values": {"filled_shells": {"Al 3p": {"electrons_per_atom": 0.7, "centre_eV": -3.38, "lower_mark_eV": -5.4, "upper_mark_eV": -1.4}, "Si 3p": {"electrons_per_atom": 0.9, "centre_eV": -3.86, "lower_mark_eV": -5.1, "upper_mark_eV": -1.9}, "O 2p": {"electrons_per_atom": 5.2, "centre_eV": -2.28, "lower_mark_eV": -5.2, "upper_mark_eV": -0.5}}, "shares_within_0.3_eV_of_the_valence_band_top_percent": {"O 2p": 97, "Al 3p": 1, "the rest": 1}, "shares_within_0.3_eV_of_the_conduction_band_bottom_percent": {"Al 3p": 2, "O 2p": 2, "Sr 4d": 2, "Si 3p": 1, "the rest": 93}, "shares_of_the_highest_filled_state_percent": {"O 2p": 98, "Al 3p": 1, "the rest": 1}, "shares_of_the_lowest_empty_state_percent": {"Sr 4d": 1, "Al 3p": 1, "the rest": 97}}, "structure": {"cell": {"a": 8.347, "b": 9.39, "c": 8.904, "beta": 90.3}, "sites": [["Sr", "4e", 0.2495, 0.0882, 0.1098], ["Al", "4e", 0.0704, 0.6937, 0.0552], ["Al", "4e", 0.4313, 0.075, 0.7317], ["Si", "4e", 0.0607, 0.08, 0.7401], ["Si", "4e", 0.4438, 0.6998, 0.0607], ["O", "4e", 0.0065, 0.0745, 0.3104], ["O", "4e", 0.0565, 0.6309, 0.6241], ["O", "4e", 0.0594, 0.1905, 0.6004], ["O", "4e", 0.2402, 0.0755, 0.8127], ["O", "4e", 0.2662, 0.653, 0.0106], ["O", "4e", 0.4314, 0.1906, 0.5787], ["O", "4e", 0.446, 0.6353, 0.6203], ["O", "4e", 0.4897, 0.0928, 0.3077]], "relaxed_in": "r²SCAN", "starting_structure": "a calculated one from the Open Quantum Materials Database"}, "ground_state": {"method": "r²SCAN", "program": "our DFT code", "energy_above_hull_meV_per_atom": 0, "magnetic_order": "none"}, "notes_on_the_results": {"notes": ["The rest of the states lies in shells that aren't named, such as most elements' outer s, or in no orbital, as between the atoms. At the conduction-band bottom it is so large that the named shells are a poor description. Most metals' empty p shells aren't projected on, so their neighbours' counts and shares take in part of that weight."]}, "run_times": {"this_property": ["Our DFT code, r²SCAN single point with density of states, 2 runs (52 atoms, 3×3×3 k-mesh, 294-point k-mesh for the density of states): 2.3 to 2.4 min each on 16 vCPUs (AMD EPYC).", "Of these, the runs added for the analysis of the shells (methods run: r²SCAN) used 37 vCPU-minutes.", "Of these, the runs added for the analysis of the band edges (methods run: r²SCAN) used 39 vCPU-minutes.", "A calculation may also rest on runs that weren't added for it."]}}